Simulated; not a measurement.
{"formula": "KBa3RuO6", "space_group": "R-3c", "property": "relaxed structure and formation energy", "method": {"name": "r²SCAN", "program": "dft", "known_error": "On oxides and halides in our tests, it missed measured formation enthalpies by 0.07 eV per atom and volumes by 1% on average. Its competing phases and elements may have used any of our builds. Put on one zero, their energies agreed within 0.13 meV per atom in nine of ten, but about one magnetic run in fifty ended in another state."}, "notes": ["A learned potential took the relaxation's first steps, and DFT finished it. No distortion of lower symmetry was looked for, except any that an order of spins or orbitals brings, so the crystal may be unstable against one.", "The hull is built from a list of measured and predicted phases of these elements, in the same method. Most of those were relaxed by a learned potential and then loosely by DFT, which in a few left the potential's cell as it was.", "In our tests the cohesive energies of 22 transition metals missed by 0.4 eV per atom on average, and a compound carries its elements' errors in proportion.", "The formation energy is relative to bcc K, bcc Ba, hcp Ru and O₂ molecules.", "Our list of phases has no other structure of this formula, so none was compared.", "The calculation leaves out spin–orbit coupling, which is strong on Ru, and can change or remove the moments, and with them the order and any gap.", "r²SCAN can choose the wrong magnetic order, or give one to a crystal that really has none."], "caution": "Some of these results are doubtful; see the notes after them.", "values": {"formation_energy_eV_per_atom": -2.312, "energy_above_hull_meV_per_atom": 0, "cohesive_energy_eV_per_atom": 5.07, "band_gap_eV": 1.61, "gap_is_direct": true, "least_direct_gap_eV": 1.61, "density_g_per_cm3": 5.8, "volume_Å3_per_atom": 16.88, "magnetic_order": "antiferromagnetic", "kind_of_order_is_decided_in_this_method": true, "net_moment_μB_per_formula_unit": 0.0, "dimensions_of_bonding": 3, "is_polar": false, "nearest_neighbours_Å": {"Ru–O": 2.0, "K–O": 2.61, "Ba–O": 2.72}, "neighbours": {"K": "6 O at 2.61 Å", "Ba": "8 O (2 at 2.72, 2 at 2.76 and 4 at 2.85 Å)", "Ru": "6 O at 2.00 Å [RuO₆ octahedron]", "O": "1 Ru at 2.00 Å, 1 K at 2.61 Å and 4 Ba (1 at 2.72, 1 at 2.76 and 2 at 2.85 Å)"}, "shortest_distances_of_other_pairs_Å": {"K–Ru": 3.17, "Ba–Ru": 3.4, "K–Ba": 3.62, "Ba–Ba": 3.86}, "lowest_mixture_of_other_formulas": [{"formula": "Ba5Ru2O10", "space_group": "C222_1", "share_of_atoms": 0.58, "formation_energy_eV_per_atom": -2.357, "structure_is_by_analogy": true}, {"formula": "BaO", "space_group": "Fm-3m", "share_of_atoms": 0.204, "formation_energy_eV_per_atom": -2.759, "structure_is_from": "the Materials Project"}, {"formula": "K4RuO5", "space_group": "P-1", "share_of_atoms": 0.114, "formation_energy_eV_per_atom": -1.508, "structure_is_by_analogy": true}, {"formula": "K4RuO4", "space_group": "I4/m", "share_of_atoms": 0.102, "formation_energy_eV_per_atom": -1.415, "structure_is_from": "our own calculations"}], "energy_above_that_mixture_meV_per_atom": -65}, "structure": {"cell": {"a": 10.072, "c": 12.684}, "sites": [["K", "6a", 0, 0, 0.25], ["Ba", "18e", 0.3596, 0, 0.25], ["Ru", "6b", 0, 0, 0], ["O", "36f", 0.0186, 0.171, 0.4101]], "relaxed_in": "r²SCAN", "before_relaxation": {"source": "a guess, made by putting other elements into another crystal's structure, and relaxing or resizing it with learned potentials", "space_group": "R-3c", "cell": {"a": 10.019, "c": 12.675}, "sites": [["K", "6a", 0, 0, 0.25], ["Ba", "18e", 0.3584, 0, 0.25], ["Ru", "6b", 0, 0, 0], ["O", "36f", 0.0183, 0.1715, 0.4103]]}}, "notes_on_the_results": {"notes": ["Through its 8 O, Ba shares faces with 4 Ba and 2 Ru, edges with 4 Ba, and corners with 4 Ba and 2 Ru. Through its 6 O, Ru shares faces with 6 Ba, and corners with 6 Ba. That count leaves out K.", "The Ba₅Ru₂O₁₀ in the mixture lies 10 meV per atom below a measured form, which is in space group P6_3/mmc (COD 4030644).", "The relaxed crystal is itself among the listed phases, one built by analogy with a form of NaBa₃RuO₆.", "The band gap is direct, at the zone-boundary point k = (0, 0, 1.5). The conduction bands are as low at Γ, to within 0.01 eV. Here k is in the reciprocal axes of the conventional cell.", "Without a U, the gap in r²SCAN of a compound with moments on an open d shell can be several times too narrow."]}, "run_times": {"relaxation_and_ground_state": ["The learned potential PET-MAD, first guess at the structure, which DFT may not use (22 atoms): 16 s on 4 vCPUs (AMD EPYC).", "r²SCAN single point, 4 runs (22 atoms, 32 k-points): from 21 s (light settings) to 37 s (spin-polarised, light settings) on 4 vCPUs (Intel Xeon), summing to 2.0 min.", "r²SCAN single point, 6 runs (spin-polarised): from 12 s (22 atoms, 108 k-points) to 20 s (44 atoms, 16 k-points, light settings) on 16 vCPUs (Intel Xeon), summing to 98 s.", "r²SCAN relaxation (22 atoms, 32 k-points, spin-polarised, 6 steps): 14 s on 16 vCPUs (Intel Xeon).", "r²SCAN single point with band energies, 2 runs (22 atoms, 108 k-points, spin-polarised): 19 s (bands at 6 k-points) and 53 s (bands at 27 k-points) on 16 vCPUs (Intel Xeon).", "Together these used 58 vCPU-minutes."]}}